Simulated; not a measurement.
{"formula": "SrMgSb2", "space_group": "P4/nmm", "property": "optical response and colour of a metal", "method": {"name": "r²SCAN+rVV10", "program": "dft", "known_error": "In our tests on 21 metals, its reflectance near 633 nm missed the measured one by 4 percentage points in the median, but by 19 to 28 in copper, TiN and AuAl₂, and in an earlier test by 38 in VN."}, "notes": ["The spectrum is that of independent particles, without local fields or spin–orbit coupling. The free electrons' damping isn't calculated, but taken as 0.1 eV. The transitions between bands are smeared by 0.1 eV, and their lifetimes, which would smooth peaks and dips, are left out.", "A reflectance is a flat surface's at normal incidence, and the colour is that of its mirror reflection in daylight. They and ε are means over polarisations. The film is free-standing and has that mean ε, and the sunlight is AM1.5G. The sphere is far smaller than the wavelength, and a value for a range is a mean over photon energy. The dip is the lowest clear local minimum from 390 to 750 nm, and its place is only rough.", "The lowest plasmon is taken as the first energy at which ε₁ rises through zero with an ε₂ under 2, or under 5 if that zero is sharp. The strongest peak of energy loss can lie far higher."], "caution": "The crystal's structure or ground state is in some doubt; see the notes after the results.", "values": {"unscreened_plasma_energy_of_free_electrons_eV": 4.42, "least_unscreened_plasma_energy_over_polarisations_eV": 0.23, "polarisation_of_plasmon_and_onset": "across c", "lowest_plasmon_eV": 1.83, "interband_onset_eV": null, "width_of_clear_window_above_plasmon_eV": 0.0, "reflectance_percent": {"450 nm": 34, "550 nm": 23, "633 nm": 20, "650 nm": 21}, "permittivity_at_633_nm": {"ε1": 5.5, "ε2": 2.5}, "dip_in_reflectance": {"wavelength_nm": 630, "reflectance_percent": 20}, "interband_ε2": {"0.5 eV": 1.7, "0.75 eV": 12, "1 eV": 3.7, "1.25 eV": 1.9, "1.5 eV": 1.7, "2 eV": 2.4, "3 eV": 13, "5 eV": 8.3}, "colour_CIELAB": {"L*": 55, "a*": 1, "b*": -15, "C*": 15}, "sunlight_absorbed_by_an_opaque_piece_percent": 54, "daylight_through_a_10_nm_film_percent": 66, "width_of_hyperbolic_range_eV": 1.38, "absorption_of_a_small_sphere_in_water_um2_per_um3": {"400 to 700 nm": 8.8, "700 to 1350 nm": 15}, "mean_interband_ε2_from_800_to_2500_nm": 5.0}, "structure": {"origin_choice": 2, "cell": {"a": 4.472, "c": 11.857}, "sites": [["Sr", "2c", 0.25, 0.25, 0.2803], ["Mg", "2a", 0.75, 0.25, 0], ["Sb", "2b", 0.75, 0.25, 0.5], ["Sb", "2c", 0.25, 0.25, 0.8486]], "relaxed_in": "r²SCAN+rVV10", "starting_structure": "a calculated one from the Alexandria database"}, "ground_state": {"method": "r²SCAN+rVV10", "program": "dft", "energy_above_hull_meV_per_atom": 27, "magnetic_order": "none"}, "notes_on_the_results": {"notes": ["The free electrons' plasma energy is 4.42 eV (5.4 across c and 0.2 along c). The plasmon is given for light polarised across c, where the crystal conducts best. With the transitions between bands, the lowest plasmon lies at 1.83 eV, where that polarisation's ε₁ rises through zero and ε₂, with the free electrons' part, is 2.2. With such a loss a zero counts only if its width is under a fifth of its energy, and this one's width is 0.31 eV. By axis, the lowest plasmons are: 1.83 eV across c and none under 8 eV along c.", "Up to 8 eV, the mean ε₂ of the transitions between bands has local peaks of 14 at 0.7 eV and 16 at 3.7 eV. For light polarised across c, the ε₂ of the transitions between bands is already over 1 at 0.3 eV, the lowest energy that is looked at, so no onset is given. It is over 1 at the plasmon, so no clear window, in which it would stay under 1, opens there.", "At 633 nm, by axis, ε is 1.6 + 2.4i across c and 13 + 2.8i along c. Depending on the polarisation, it reflects 13% across c and 33% along c, a contrast of 20 points.", "Between 0.5 and 5 eV, a small sphere of it in water absorbs with its most prominent peak at 1.63 eV, where its cross-section for each volume is 50 μm² per μm³ and ε is −3.3 + 2.3i for the polarisation that absorbs most. The sphere's plasmon needs ε₁ near −3.5 and a small ε₂.", "From 0.3 eV, the lowest energy that is looked at, to 1.68 eV the crystal is hyperbolic: ε₁ is negative for one polarisation and positive for another, and in both larger in size than ε₂. The loss matters least at 0.46 eV, where ε is −117 + 30i across c and 10 + 0.11i along c. Its upper end is set by the negative ε₁, and just beyond it ε is −2.3 + 2.3i across c.", "The remaining notes are on the crystal's structure and ground state.", "Another structure of this formula, one built by analogy in space group Pnma, lies 6 meV per atom below the crystal."]}, "run_times": {"this_property": ["r²SCAN+rVV10 single point with independent-particle optics (8 atoms, 256 k-points, 128-point k-mesh for the optics, 125 bands, k·p interpolation between the k-points): 2.1 min on 4 vCPUs (Intel Xeon)."]}}